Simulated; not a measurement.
{"formula": "Bi3InS6", "space_group": "Cmc2_1", "property": "band gap under pressure", "method": {"name": "r²SCAN+rVV10, from cells of slightly less and more volume with the shape and atoms relaxed, at 0 K", "program": "dft", "known_error": "In our tests of r²SCAN on nine mostly stiff crystals without moments, the gap's dE/d ln V was on average 1.0 eV from the measured one and its dE/dP 7 meV per GPa, though a soft crystal's error per GPa can be many times that."}, "notes": ["The slopes leave out spin–orbit coupling, which can change them.", "The remaining notes are on the crystal's structure and ground state.", "Without spin–orbit coupling, the gap in r²SCAN+rVV10 of a compound of Pb, Bi or Po can be far wider than the real one, as it is in PbTe and Bi₂Te₃.", "With spin–orbit coupling a gap in r²SCAN+rVV10 is usually too narrow, so it needn't be nearer the real one than the gap without."], "caution": "Some of these results are doubtful; see the notes after them.", "structure": {"cell": {"a": 11.064, "b": 13.673, "c": 6.662}, "sites": [["Bi", "4a", 0, 0.0997, 0], ["Bi", "8b", 0.1879, 0.3968, 0.0693], ["In", "4a", 0, 0.3024, 0.6058], ["S", "4a", 0, 0.2775, 0.2459], ["S", "4a", 0, 0.4632, 0.7747], ["S", "8b", 0.1617, 0.03, 0.2828], ["S", "8b", 0.1707, 0.2299, 0.7981]], "relaxed_in": "r²SCAN+rVV10", "starting_structure": "a calculated one from the Alexandria database"}, "values": {"gap_slope_with_pressure_meV_per_GPa": null, "gap_slope_with_log_volume_eV": null, "least_direct_gap_slope_with_log_volume_eV": -1.28, "hydrostatic_bulk_modulus_GPa": 56.4}, "ground_state": {"method": "r²SCAN+rVV10", "program": "dft", "energy_above_hull_meV_per_atom": 61, "band_gap_eV": 1.73, "band_gap_with_spin_orbit_eV": 1.17, "magnetic_order": "none"}, "notes_on_the_results": {"notes": ["With 2% less and more volume (steps of 0.02 in ln V), and the shape and atoms relaxed, the pressure changes by +1.25 and −1.00 GPa, which is a bulk modulus of 56.4 GPa. Each 1% of volume changes a by 0.39%, b by 0.45% and c by 0.16%.", "The r²SCAN+rVV10 gap changes by −9 meV when squeezed and by +25 meV when stretched. Those make no single slope. The squeezed side alone gives a dE/d ln V of 0.45 eV and the stretched side 1.25, and neither counts as a result.", "The least direct gap changes by +26 meV when squeezed and by −25 meV when stretched, so its dE/d ln V is −1.28 eV and its dE/dP is 22.7 meV per GPa."]}, "run_times": {"this_property": ["r²SCAN+rVV10 relaxation in a fixed cell, 6 runs (20 atoms, 90 k-points): from 58 s (6 steps) to 85 s (7 steps) on 16 vCPUs (AMD EPYC), summing to 7.1 min.", "r²SCAN+rVV10 single point with band energies, 3 runs (20 atoms, bands at 28 k-points): from 15 s (24 k-points) to 27 s (16 k-points) on 16 vCPUs (AMD EPYC), summing to 58 s.", "Together these used 2.1 vCPU-hours."]}}